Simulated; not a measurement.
{"formula": "C9H6N6", "space_group": "P-1", "property": "band gap", "method": {"name": "HSE06, without phonons or spin–orbit coupling, but for the values that name the coupling", "program": "dft", "known_error": "In our tests on crystals of molecules or rare-gas atoms, HSE06's gap was 2 to 4.6 eV narrower than our G₀W₀'s and 3.8 narrower than one measured band gap, though 0.3 above one edge of absorption."}, "notes": ["HSE06's band edges were sought on its k-mesh, at points where the ground state's bands lie at or near their edges, and where its own levels pointed to a narrower gap. So a place that symmetry doesn't fix is usually taken from those bands, and is only rough.", "Coordinates of k are in the reciprocal axes of the conventional cell."], "structure": {"cell": {"a": 6.991, "b": 8.226, "c": 8.738, "alpha": 100.91, "beta": 112.72, "gamma": 109.93}, "sites": [["C", "2i", 0.0371, 0.321, 0.4606], ["C", "2i", 0.1273, 0.8218, 0.699], ["C", "2i", 0.145, 0.8932, 0.4725], ["C", "2i", 0.1781, 0.9773, 0.2183], ["C", "2i", 0.3242, 0.5949, 0.0382], ["C", "2i", 0.3276, 0.1391, 0.2223], ["C", "2i", 0.3311, 0.579, 0.1929], ["C", "2i", 0.4129, 0.1854, 0.4928], ["C", "2i", 0.4174, 0.1417, 0.7591], ["H", "2i", 0.0431, 0.846, 0.1134], ["H", "2i", 0.1667, 0.4553, 0.4851], ["H", "2i", 0.1798, 0.8382, 0.8364], ["H", "2i", 0.2176, 0.49, 0.9046], ["H", "2i", 0.2423, 0.4671, 0.2253], ["H", "2i", 0.3467, 0.1693, 0.1123], ["N", "2i", 0.0249, 0.2756, 0.6025], ["N", "2i", 0.235, 0.0069, 0.3952], ["N", "2i", 0.2446, 0.9625, 0.6552], ["N", "2i", 0.474, 0.2689, 0.3944], ["N", "2i", 0.4825, 0.7706, 0.0693], ["N", "2i", 0.5002, 0.249, 0.6746]], "relaxed_in": "r²SCAN+rVV10", "starting_structure": "a measured one from the Crystallography Open Database"}, "values": {"band_gap_eV": 4.32, "gap_type": "indirect, but nearly direct", "valence_top_at": "Γ", "conduction_bottom_at": "near k = (0.1, −0.41, 0.18)", "least_direct_gap_eV": 4.35, "least_direct_gap_at": "Γ", "band_gap_with_spin_orbit_eV": 4.32}, "ground_state": {"method": "r²SCAN+rVV10", "program": "dft", "energy_above_hull_meV_per_atom": 249, "band_gap_eV": 3.55, "magnetic_order": "none"}, "notes_on_the_results": {"notes": ["Spin–orbit coupling doesn't change the gap in r²SCAN on this structure, and so is taken not to change HSE06's."]}, "run_times": {"this_property": ["HSE06 single point with band energies (42 atoms, 3×3×3 k-mesh, bands at 8 k-points): 44 s on 16 vCPUs (AMD EPYC).", "r²SCAN single point, 2 runs (42 atoms): 8 s (36 k-points) and 22 s (120 k-points) on 16 vCPUs (AMD EPYC).", "r²SCAN single point with band energies, 3 runs (42 atoms, 36 k-points): from 9 s (bands at 15 k-points) to 13 s (bands at 125 k-points) on 16 vCPUs (AMD EPYC), summing to 33 s.", "r²SCAN+SOC single point with band energies (42 atoms, 36 k-points, with a search for the band edges over many further k-points): 30 s on 16 vCPUs (AMD EPYC).", "Together these used 37 vCPU-minutes.", "Of these, the runs added for a study of the band edges with spin–orbit coupling (methods run: r²SCAN, r²SCAN+SOC) used 25 vCPU-minutes.", "A calculation may also rest on runs that weren't added for it."]}}